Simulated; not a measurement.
{"series": "Ru(EtCp)2* + H* → Ru(EtCp)* + EtCpH* (EtCpH is 1-ethylcyclopentadiene, C7H10) (EtCp is ethylcyclopentadienyl, C7H9), on the clean faces of conductors", "what_changes": "the face", "about": "These values are gathered from the members' own records, and the series may have further members that aren't given here. A pair of members is compared in the methods that have both. The methods disagree on it if two put it in opposite orders, each by more than any stated margin, and it's otherwise too close to tell if one is within that margin. Signs are counted likewise. A percentage is null where the mean size is within the margin. Agreement between methods doesn't show that they're right.", "quantities": [{"quantity": "the reaction's energy, in eV", "methods_and_checks": ["Plane-wave PAW DFT. rev-vdW-DF2 made the structures and vibrations, from starts that learned potentials proposed, and r²SCAN+rVV10, optB88-vdW and RPBE are single points on those structures. optB88-vdW is close kin to rev-vdW-DF2, so their agreement shows little, and RPBE has no dispersion, so it binds large fragments too weakly. A star marks what is adsorbed. Each fragment is alone in its cell on a clean face, where a film that grows is crowded and rough. Energies are electronic, with no zero-point energy unless they say so. Against 9 binding energies of H, O and small molecules on Ru, Rh and Ir, derived from measurements, the mean absolute error was 0.33 eV (29% of the mean size) in rev-vdW-DF2, 0.49 (43%) in r²SCAN+rVV10, 0.33 (29%) in optB88-vdW and 0.29 (25%) in RPBE. In rev-vdW-DF2, all of them were too strong. RPBE's error is mostly that of NH₃ and two alkanes, which it binds too weakly or not at all. In rev-vdW-DF2, 7 differences between them of over 0.2 eV (0.61 on average) were 25% off, and 100% had the right sign. So rev-vdW-DF2 missed our pass mark (0.2 eV and 25%, with differences under 50% off and 85% right in sign). Trends between faces are barely tested. No measured case had a halogen, a precursor or a large ligand, or was on Mo or a compound. In all 26 whole reactions that were checked against tabulated enthalpies (of metal halides, carbonyls and RuO₄), all four methods put the way from the gaseous precursor to the film too far uphill, by a mean 1.6 to 1.9 eV a molecule (47% to 57% of the mean size). Their spread doesn't show this error, and how it's shared among the steps is unknown."], "members": [{"member": "CsCl-type RuSi(110)", "note": "Ru(EtCp)2* is taken as it lands from the gas, with no full bond from its Ru to the slab. A form with one may be much lower, and may be the one in which it lands on another face.", "rev-vdW-DF2": -1.05, "r²SCAN+rVV10": -1.1, "optB88-vdW": -0.94, "RPBE": -0.2}, {"member": "Ru(0001)", "note": "Ru(EtCp)2* is taken as it lands from the gas, with no full bond from its Ru to the slab. A form with one may be much lower, and may be the one in which it lands on another face.", "rev-vdW-DF2": -1.53, "r²SCAN+rVV10": -1.63, "optB88-vdW": -1.56, "RPBE": -0.93}, {"member": "Ru(10-11)", "note": "Ru(EtCp)2* is taken as it lands from the gas, with no full bond from its Ru to the slab. A form with one may be much lower, and may be the one in which it lands on another face.", "rev-vdW-DF2": -2.36, "r²SCAN+rVV10": -2.51, "optB88-vdW": -2.34, "RPBE": -1.67}, {"member": "Ru(10-15)", "note": "Ru(EtCp)2* has a ring that lies on the slab, and holds its Ru by only one carbon, so it's well on the way to splitting. Ru(EtCp)* has a ring that lies on the slab, and holds its Ru by only one carbon, so it's well on the way to splitting.", "rev-vdW-DF2": -2.0, "r²SCAN+rVV10": -2.05, "optB88-vdW": -2.13, "RPBE": -2.37}, {"member": "RuAl(100)", "note": "Ru(EtCp)2* is taken as it lands from the gas, with no full bond from its Ru to the slab. A form with one may be much lower, and may be the one in which it lands on another face.", "rev-vdW-DF2": -1.8, "r²SCAN+rVV10": -1.56, "optB88-vdW": -1.84, "RPBE": -1.22}, {"member": "RuAl(110)", "note": "Ru(EtCp)2* is taken as it lands from the gas, with no full bond from its Ru to the slab. A form with one may be much lower, and may be the one in which it lands on another face.", "rev-vdW-DF2": -1.45, "r²SCAN+rVV10": -1.43, "optB88-vdW": -1.41, "RPBE": -0.86}], "agreement": {"margin": 0.05, "all methods but RPBE": {"on_each_member's_sign": {"agree": 6, "disagree": 0}, "on_each_pair's_order": {"agree": 14, "disagree": 1}}, "all methods": {"on_each_member's_sign": {"agree": 6, "disagree": 0}, "on_each_pair's_order": {"agree": 13, "disagree": 2}}, "r²SCAN+rVV10 against rev-vdW-DF2": {"on_each_member's_sign": {"agree": 6, "disagree": 0}, "on_each_pair's_order": {"agree": 14, "disagree": 1}, "mean_difference": -0.015, "mean_absolute_difference_as_percent_of_the_mean_size": 6.0, "mean_absolute_difference_in_changes_between_members_as_percent_of_their_mean_size": 27.3}, "optB88-vdW against rev-vdW-DF2": {"on_each_member's_sign": {"agree": 6, "disagree": 0}, "on_each_pair's_order": {"agree": 15, "disagree": 0}, "mean_difference": -0.005, "mean_absolute_difference_as_percent_of_the_mean_size": 3.6, "mean_absolute_difference_in_changes_between_members_as_percent_of_their_mean_size": 17.6}, "RPBE against rev-vdW-DF2": {"on_each_member's_sign": {"agree": 6, "disagree": 0}, "on_each_pair's_order": {"agree": 14, "disagree": 1}, "mean_difference": 0.49, "mean_absolute_difference_as_percent_of_the_mean_size": 36.1, "mean_absolute_difference_in_changes_between_members_as_percent_of_their_mean_size": 76.0}}}, {"quantity": "the barrier, as the rise from the reactants to the highest of them, the top and the products, in eV", "methods_and_checks": ["Plane-wave PAW DFT. rev-vdW-DF2 made the structures and vibrations, from starts that learned potentials proposed, and r²SCAN+rVV10, optB88-vdW and RPBE are single points on those structures. optB88-vdW is close kin to rev-vdW-DF2, so their agreement shows little, and RPBE has no dispersion, so it binds large fragments too weakly. A star marks what is adsorbed. Each fragment is alone in its cell on a clean face, where a film that grows is crowded and rough. Energies are electronic, with no zero-point energy unless they say so. Against 15 barriers of small molecules on Ru, Rh, Ir and NiAl, derived from measurements (three are those of functionals that match molecular beams, one of them RPBE), the mean absolute error was 0.41 eV (46% of the mean size) in rev-vdW-DF2, 0.50 (55%) in r²SCAN+rVV10, 0.35 (39%) in optB88-vdW and 0.16 (18%) in RPBE. On average rev-vdW-DF2 put the 7 from the gas 0.56 eV (77%) too low, the 5 splittings on the surface 0.29 eV (31%) too low and the 3 recombinations 0.28 eV (22%) too high. In rev-vdW-DF2, 29 differences between them of over 0.2 eV (0.87 on average) were 58% off, and 86% had the right sign. So rev-vdW-DF2 missed our pass mark (0.2 eV and 25%, with differences under 50% off and 85% right in sign). RPBE met it. Trends between faces are barely tested. No measured case had a halogen, a precursor or a large ligand, or was on Mo or a silicide. In all 26 whole reactions that were checked against tabulated enthalpies (of metal halides, carbonyls and RuO₄), all four methods put the way from the gaseous precursor to the film too far uphill, by a mean 1.6 to 1.9 eV a molecule (47% to 57% of the mean size). Their spread doesn't show this error, and how it's shared among the steps is unknown."], "members": [{"member": "CsCl-type RuSi(110)", "note": "On the lowest proposed path DFT couldn't converge this step's saddle, so the barrier is only an estimate, which may be too high or too low. Ru(EtCp)2* is taken as it lands from the gas, with no full bond from its Ru to the slab. A form with one may be much lower, and may be the one in which it lands on another face. ", "r²SCAN+rVV10": 0.58, "optB88-vdW": 0.41, "RPBE": 0.36}, {"member": "Ru(0001)", "note": "On the lowest proposed path DFT couldn't converge this step's saddle, so the barrier is only an estimate, which may be too high or too low. Ru(EtCp)2* is taken as it lands from the gas, with no full bond from its Ru to the slab. A form with one may be much lower, and may be the one in which it lands on another face. ", "r²SCAN+rVV10": 1.54, "RPBE": 1.81}, {"member": "Ru(10-11)", "note": "On the lowest proposed path DFT couldn't converge this step's saddle, so the barrier is only an estimate, which may be too high or too low. Ru(EtCp)2* is taken as it lands from the gas, with no full bond from its Ru to the slab. A form with one may be much lower, and may be the one in which it lands on another face. ", "r²SCAN+rVV10": 1.65, "optB88-vdW": 1.55, "RPBE": 1.9}, {"member": "Ru(10-15)", "note": "Ru(EtCp)2* has a ring that lies on the slab, and holds its Ru by only one carbon, so it's well on the way to splitting. Ru(EtCp)* has a ring that lies on the slab, and holds its Ru by only one carbon, so it's well on the way to splitting. ", "rev-vdW-DF2": 1.12, "r²SCAN+rVV10": 1.33, "optB88-vdW": 1.05, "RPBE": 0.99}, {"member": "RuAl(100)", "note": "On the lowest proposed path DFT couldn't converge this step's saddle, so the barrier is only an estimate, which may be too high or too low. Ru(EtCp)2* is taken as it lands from the gas, with no full bond from its Ru to the slab. A form with one may be much lower, and may be the one in which it lands on another face.", "r²SCAN+rVV10": 2.4, "optB88-vdW": 2.31, "RPBE": 2.72}, {"member": "RuAl(110)", "note": "On the lowest proposed path DFT couldn't converge this step's saddle, so the barrier is only an estimate, which may be too high or too low. Ru(EtCp)2* is taken as it lands from the gas, with no full bond from its Ru to the slab. A form with one may be much lower, and may be the one in which it lands on another face. ", "rev-vdW-DF2": 2.03, "r²SCAN+rVV10": 2.08, "optB88-vdW": 2.02, "RPBE": 2.5}]}]}